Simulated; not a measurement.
{"formula": "BaAlSi5O2N7", "space_group": "P1", "property": "second-order optical susceptibility", "method": {"name": "r²SCAN perturbation theory to third order, for the electrons at low frequency with the ions held", "program": "The DFT code, with our own scripts for the figures over directions", "known_error": "In our tests on 17 crystals with gaps over 1.5 eV in r²SCAN, a main entry was typically 15% from the one measured with infrared light and at worst 3 times it, in NaNO₂, and small entries were far rougher."}, "notes": ["The response has local fields but no excitons, and keeps r²SCAN's own gap, which is about 4.6 eV on its k-mesh, though a mesh can miss the band edges.", "d is half of χ⁽²⁾, in Voigt's notation with x along a and y in the plane of a and b. Symmetry, and Kleinman's at low frequency, gives the entries that aren't listed, and all change sign in the inverted crystal.", "A powder's d is Kurtz and Perry's root mean square over orientations, which ignores phase matching. The largest d is a size, without its sign.", "Miller's ratio is the powder's d over the cube of the mean linear susceptibility.", "The remaining notes are on the crystal's structure and ground state.", "The gap in r²SCAN is typically 20 to 30% too narrow, by our tests."], "values": {"powder_d_pm_per_V": 1.9, "largest_d_with_pump_and_harmonic_polarised_alike_pm_per_V": 3.11, "light_polarised_for_that_d": "at θ = 57° from z and φ = −37° from x", "d_pm_per_V": {"d16": 1.63, "d22": -1.59, "d31": -1.49, "d23": 1.17, "d11": 1.1, "d33": 0.96, "d32": -0.82, "d12": -0.73, "d13": -0.69, "d14": -0.05}, "refractive_indices_for_light_polarised": {"at θ = 44° from z and φ = 86° from x": 1.921, "at θ = 51° from z and φ = −63° from x": 1.935, "at θ = 74° from z and φ = −167° from x": 1.959}, "miller_ratio_pm_per_V": 0.09}, "structure": {"cell": {"a": 4.897, "b": 6.78, "c": 6.821, "alpha": 74.51, "beta": 69.67, "gamma": 69.05}, "sites": [["Ba", "1a", 0, 0, 0], ["Al", "1a", 0.6222, 0.5063, 0.1564], ["Si", "1a", 0.1222, 0.3089, 0.3432], ["Si", "1a", 0.2879, 0.8325, 0.4861], ["Si", "1a", 0.3041, 0.4394, 0.8636], ["Si", "1a", 0.6166, 0.1175, 0.5443], ["Si", "1a", 0.792, 0.632, 0.6676], ["O", "1a", 0.4166, 0.7503, 0.2563], ["O", "1a", 0.8739, 0.4753, 0.4996], ["N", "1a", 0.0155, 0.0753, 0.4591], ["N", "1a", 0.0393, 0.4202, 0.1075], ["N", "1a", 0.115, 0.6594, 0.6928], ["N", "1a", 0.4388, 0.1998, 0.7807], ["N", "1a", 0.4883, 0.2759, 0.3293], ["N", "1a", 0.5721, 0.5298, 0.8965], ["N", "1a", 0.5716, 0.8688, 0.5577]], "relaxed_in": "r²SCAN", "starting_structure": "a calculated one from the Materials Project"}, "ground_state": {"method": "r²SCAN", "program": "dft", "energy_above_hull_meV_per_atom": 0, "magnetic_order": "none"}, "run_times": {"this_property": ["r²SCAN DFPT Raman tensors and χ⁽²⁾ with their ground state (16 atoms, 36 k-points, further k-points of its own for the field's response): 93 s on 16 vCPUs (Intel Xeon)."]}}